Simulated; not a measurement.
{"formula": "Ta4CoP", "space_group": "P4/mcc", "property": "electron–phonon coupling and superconductivity", "method": {"name": "Harmonic phonons and their coupling to the electrons by linear response in r²SCAN, without spin–orbit coupling, and then the isotropic Eliashberg equations, with an assumed μ* of 0.13, the conventional value (arXiv:cond-mat/9604124), which we take at the phonons' root mean square energy", "program": "dft", "known_error": "In our tests on 39 superconductors it gave 0.3 to 5.5 times the measured transition temperature, and typically 1.3 times, on 20 its λ was typically 1.5 times the value inferred from experiment, and a few metals that hardly superconduct, or don't, got transitions of up to 12 K."}, "notes": ["The mesh of phonons stands for a supercell 12 Å wide. The electrons' smearing of 0.4 eV, with which the phonons were calculated, can hide a weak charge-density wave. For the sums over the Fermi surface, the phonons and their coupling were interpolated onto a much denser mesh.", "Spin–orbit coupling is left out, which may matter with Ta.", "A transition temperature of zero means that none was found down to 0.1 K.", "Our own script gets the gap at 0 K, which is Δ and not 2Δ, from the isotropic transition by Mitrović's fit, the coherence length from that gap, and the penetration depth from λ and the plasma energy, as means over directions for a crystal without defects.", "The remaining notes are on the crystal's structure and ground state.", "A real form can lie above another if it is made at high pressure or temperature. DFT can also misrank two forms, as r²SCAN puts rutile above anatase, and hcp Co above bcc.", "r²SCAN puts the magnetic metals Cr, Fe and Co too low in energy beside many of their compounds, so one that has been made can seem unstable, most of all where that element is among its competing phases."], "caution": "Some of these results are doubtful; see the notes after them.", "structure": {"cell": {"a": 6.109, "c": 4.967}, "sites": [["Ta", "8m", 0.1566, 0.3319, 0], ["Co", "2a", 0, 0, 0.25], ["P", "2c", 0.5, 0.5, 0.25]], "relaxed_in": "r²SCAN", "starting_structure": "a calculated one from the Materials Project"}, "values": {"electron_phonon_coupling_lambda": 0.38, "lambda_by_the_element_that_moves": {"Ta": 0.31, "Co": 0.05, "P": 0.02}, "three_lowest_branches_share_of_lambda_percent": 12, "most_strongly_coupled_share_of_the_zone_that_gives_half_of_lambda_percent": 34, "superconducting_temperature_K": 0.2, "superconducting_temperature_at_other_mu_star_K": {"0.10": 0.53, "0.16": 0}, "superconducting_temperature_anisotropic_K": 0.17, "superconducting_temperature_by_mcmillans_formula_K": 0.23, "superconducting_temperature_by_allen_and_dynes_formula_K": 0.23, "superconducting_gap_meV": 0.03, "london_penetration_depth_nm": 120, "coherence_length_nm": 1200, "sommerfeld_coefficient_with_phonon_enhancement_mJ_per_K2_per_mol_of_formula_units": 8.1, "states_of_both_spins_at_fermi_level_per_eV_per_atom": 0.41, "plasma_energy_eV": 2.0, "root_mean_square_fermi_speed_1e6_m_per_s": 0.24, "coupling_weighted_logarithmic_mean_phonon_energy_meV": 16, "coupling_weighted_root_mean_square_phonon_energy_meV": 20, "lambda_times_mean_square_phonon_energy_meV2": 150, "phonon_energy_below_which_half_of_lambda_lies_meV": 15, "highest_phonon_energy_meV": 45}, "ground_state": {"method": "r²SCAN", "program": "dft", "energy_above_hull_meV_per_atom": 109, "magnetic_order": "none"}, "notes_on_the_results": {"notes": ["The density of states is averaged over much less than 0.1 eV, and a mean over that range differs from it.", "The anisotropic transition temperature is from equations that let the gap vary over the Fermi surface, and follow the density of states away from the Fermi level. At a quarter of that temperature, the middle 90% of the states at the Fermi level have gaps of 0.022 to 0.030 meV, a spread of 31% of their mean. With a transition under 1 K, that spread is unsure, and isn't among the values.", "With an eighth of the points on the mesh for the Fermi surface, λ comes out within 1%, and the transition within 0.1 K. The full mesh's density of states is within 3% of the converged one. The phonons' own mesh wasn't refined. At q = (0.5, 0, 0) and q = (0.5, 0, 0.5) in the reciprocal axes of the cell that is given, where a distortion would double the primitive cell, the phonons are merely interpolated, so an instability there could be missed.", "The remaining notes are on the crystal's structure and ground state.", "The crystal lies 109 meV per atom above another structure of this formula, one built by analogy with a form of Ta₄CoNi, in space group I422."]}, "run_times": {"this_property": ["r²SCAN single point, 2 runs (12 atoms): 15 s (48 k-points) and 47 s (448 k-points) on 4 vCPUs (Intel Xeon).", "r²SCAN relaxation (12 atoms, 200 k-points, 3 steps): 5 s on 16 vCPUs (AMD EPYC).", "r²SCAN DFPT electron–phonon coupling with its ground state, Boltzmann resistivity and Eliashberg equations (12 atoms, 216 k-points, 8-point q-mesh, 4,096-point fine k- and q-mesh): 51 min on 60 vCPUs (Intel Xeon).", "Together these used 51 vCPU-hours."]}}